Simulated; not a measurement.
{"material": "amorphous HfSrO₃ on GaN", "family": "amorphous insulators on GaN and silicon carbide", "design": {"channel": "GaN", "host": "Sr", "guest": "Hf", "share": 0.5, "nitrogen": 0}, "what": "one periodic stack of amorphous HfSrO₃ and GaN(0001), with two interfaces", "formula": "Ga120Hf21Sr21H18N120O72", "method": "Quenched from the melt with the learned potential PET-MAD, and partly relaxed in r²SCAN with the channel's inner planes held. The barriers use this stack's line-up, HSE06 edges for the channel, and dielectric-dependent PBE0 edges for the vibrating glass. The channel is two mirrored halves, whose backs are capped with hydrogen and face each other across a gap.", "check_against_measurements": {"summary": "Barriers for holes were compared with 18 photoemission values from three groups, mostly of simple oxides on GaN. A change of insulator within one group's values was 0.63 eV off, against 1.03 eV for predicting no change, but among the metal oxides alone it was hardly better than predicting no change. Barriers for electrons failed the same check (1.6 eV off, no better than no change), and oxynitrides, the interface's own dipole and the other properties are unchecked.", "properties": {"barrier for holes": {"bar": "missed, with an error in a change of 0.63 eV, where 0.5 was allowed and predicting no change gives 1.03", "least_change_taken_as_resolved": "0.65 eV"}}, "failed": {"barrier for electrons": "an error in a change of 1.63 eV, against a bar of 0.50 and 1.60 for predicting no change"}}, "known_limit": "Against 12 measured cases on GaN and SiC, ten of this method's conduction edges were within about 0.8 eV, as often high as low. MgO's was about 3 eV too low, and that of an oxide of Al and Ti 1.5 eV too high. So a change in the barrier for electrons between insulators was no better than predicting none.", "caveats": ["By our own rule, a cell is partly crystallised if its cations' strongest Bragg peak is over half a perfect crystal's. Glassy ones have 0.15 to 0.4 of it, and some lie between.", "The hybrid's gaps of these glasses can miss those of real films by about 2 eV either way. Silica's is 9.9 eV against a measured 8.9 (Afanas'ev and Stesmans, 2000), and MgO's barriers on GaN are 2.3 eV for holes and 0.1 for electrons, against a measured 1.2 and 2.8 (Supardan and colleagues, 2019)."], "against_photoemission": "This very pair wasn't compared. In the check's HfO₂ on GaN, the barrier for holes is 0.31 eV above the median of 2 series of measurements (whose values span 1.3 eV). This design may miss by another amount.", "quench_ps": 13.8, "partly_crystallised": false, "strongest_bragg_peak_of_the_cations": 0.23, "barriers_ev": {"electrons": 1.319, "holes": 1.163}, "r2scan_gap_at_one_k_point_ev": 2.161, "largest_force_left_ev_angstrom": 0.328, "structure_from_learned_potential": {"lattice_angstrom": [[9.567, 5.524, 0.0], [-9.567, 5.524, 0.0], [0.0, 0.0, 48.606]], "sites_fractional": [["Ga", 0.0057, 0.5039, 0.5744], ["Ga", 0.1635, 0.8386, 0.5765], ["Ga", 0.0019, 0.0029, 0.5773], ["Ga", 0.1626, 0.3312, 0.5798], ["Ga", 0.3304, 0.6726, 0.5799], ["Ga", 0.3466, 0.1844, 0.5801], ["Ga", 0.4986, 0.5067, 0.5769], ["Ga", 0.6706, 0.8378, 0.5678], ["Ga", 0.5, 0.0047, 0.5798], ["Ga", 0.6676, 0.3367, 0.5765], ["Ga", 0.8314, 0.6606, 0.5783], ["Ga", 0.8218, 0.1585, 0.5768], ["N", 0.1716, 0.6758, 0.5631], ["N", 0.3355, 0.0089, 0.5656], ["N", 0.1723, 0.1706, 0.5654], ["N", 0.3271, 0.5027, 0.5659], ["N", 0.5008, 0.8372, 0.5649], ["N", 0.5062, 0.3449, 0.5631], ["N", 0.6695, 0.6693, 0.5631], ["N", 0.8374, 0.0034, 0.5618], ["N", 0.6616, 0.1665, 0.564], ["N", 0.8354, 0.4999, 0.5629], ["N", 0.994, 0.8322, 0.5643], ["N", 0.9951, 0.3271, 0.5646], ["Ga", 0.1678, 0.6684, 0.5235], ["Ga", 0.3339, 0.0023, 0.5249], ["Ga", 0.1687, 0.1679, 0.5249], ["Ga", 0.3316, 0.5, 0.5249], ["Ga", 0.4969, 0.8337, 0.5235], ["Ga", 0.5003, 0.3339, 0.5237], ["Ga", 0.6674, 0.6643, 0.5227], ["Ga", 0.8365, 0.0027, 0.5221], ["Ga", 0.6656, 0.1665, 0.5239], ["Ga", 0.8332, 0.4998, 0.5234], ["Ga", 0.9988, 0.8328, 0.5241], ["Ga", 0.9999, 0.332, 0.5242], ["N", 0.0, 0.5, 0.5106], ["N", 0.1667, 0.8333, 0.5106], ["N", 0.0, 0.0, 0.5106], ["N", 0.1667, 0.3333, 0.5106], ["N", 0.3333, 0.6667, 0.5106], ["N", 0.3333, 0.1667, 0.5106], ["N", 0.5, 0.5, 0.5106], ["N", 0.6667, 0.8333, 0.5106], ["N", 0.5, 0.0, 0.5106], ["N", 0.6667, 0.3333, 0.5106], ["N", 0.8333, 0.6667, 0.5106], ["N", 0.8333, 0.1667, 0.5106], ["Ga", 0.0, 0.5, 0.4704], ["Ga", 0.1667, 0.8333, 0.4704], ["Ga", 0.0, 0.0, 0.4704], ["Ga", 0.1667, 0.3333, 0.4704], ["Ga", 0.3333, 0.6667, 0.4704], ["Ga", 0.3333, 0.1667, 0.4704], ["Ga", 0.5, 0.5, 0.4704], ["Ga", 0.6667, 0.8333, 0.4704], ["Ga", 0.5, 0.0, 0.4704], ["Ga", 0.6667, 0.3333, 0.4704], ["Ga", 0.8333, 0.6667, 0.4704], ["Ga", 0.8333, 0.1667, 0.4704], ["N", 0.1667, 0.6667, 0.4572], ["N", 0.3333, 1.0, 0.4572], ["N", 0.1667, 0.1667, 0.4572], ["N", 0.3333, 0.5, 0.4572], ["N", 0.5, 0.8333, 0.4572], ["N", 0.5, 0.3333, 0.4572], ["N", 0.6667, 0.6667, 0.4572], ["N", 0.8333, 1.0, 0.4572], ["N", 0.6667, 0.1667, 0.4572], ["N", 0.8333, 0.5, 0.4572], ["N", 0.0, 0.8333, 0.4572], ["N", 1.0, 0.3333, 0.4572], ["Ga", 0.1667, 0.6667, 0.417], ["Ga", 0.3333, 1.0, 0.417], ["Ga", 0.1667, 0.1667, 0.417], ["Ga", 0.3333, 0.5, 0.417], ["Ga", 0.5, 0.8333, 0.417], ["Ga", 0.5, 0.3333, 0.417], ["Ga", 0.6667, 0.6667, 0.417], ["Ga", 0.8333, 1.0, 0.417], ["Ga", 0.6667, 0.1667, 0.417], ["Ga", 0.8333, 0.5, 0.417], ["Ga", 0.0, 0.8333, 0.417], ["Ga", 1.0, 0.3333, 0.417], ["N", 0.0, 0.5, 0.4038], ["N", 0.1667, 0.8333, 0.4038], ["N", 0.0, 0.0, 0.4038], ["N", 0.1667, 0.3333, 0.4038], ["N", 0.3333, 0.6667, 0.4038], ["N", 0.3333, 0.1667, 0.4038], ["N", 0.5, 0.5, 0.4038], ["N", 0.6667, 0.8333, 0.4038], ["N", 0.5, 0.0, 0.4038], ["N", 0.6667, 0.3333, 0.4038], ["N", 0.8333, 0.6667, 0.4038], ["N", 0.8333, 0.1667, 0.4038], ["Ga", 0.0, 0.5, 0.3635], ["Ga", 0.1667, 0.8333, 0.3635], ["Ga", 0.0, 0.0, 0.3635], ["Ga", 0.1667, 0.3333, 0.3635], ["Ga", 0.3333, 0.6667, 0.3635], ["Ga", 0.3333, 0.1667, 0.3635], ["Ga", 0.5, 0.5, 0.3635], ["Ga", 0.6667, 0.8333, 0.3635], ["Ga", 0.5, 0.0, 0.3635], ["Ga", 0.6667, 0.3333, 0.3635], ["Ga", 0.8333, 0.6667, 0.3635], ["Ga", 0.8333, 0.1667, 0.3635], ["N", 0.1667, 0.6667, 0.3503], ["N", 0.3333, 1.0, 0.3503], ["N", 0.1667, 0.1667, 0.3503], ["N", 0.3333, 0.5, 0.3503], ["N", 0.5, 0.8333, 0.3503], ["N", 0.5, 0.3333, 0.3503], ["N", 0.6667, 0.6667, 0.3503], ["N", 0.8333, 1.0, 0.3503], ["N", 0.6667, 0.1667, 0.3503], ["N", 0.8333, 0.5, 0.3503], ["N", 0.0, 0.8333, 0.3503], ["N", 1.0, 0.3333, 0.3503], ["H", 0.3333, 1.0, 0.3294], ["H", 0.1667, 0.1667, 0.3294], ["H", 0.3333, 0.5, 0.3294], ["H", 0.5, 0.8333, 0.3294], ["H", 0.6667, 0.6667, 0.3294], ["H", 0.6667, 0.1667, 0.3294], ["H", 0.8333, 0.5, 0.3294], ["H", 0.0, 0.8333, 0.3294], ["H", 1.0, 0.3333, 0.3294], ["Ga", 0.9955, 0.4932, 0.0004], ["Ga", 0.1722, 0.8343, 0.9975], ["Ga", 0.0047, 0.9963, 0.9967], ["Ga", 0.1657, 0.3277, 0.0023], ["Ga", 0.3272, 0.6544, 0.0015], ["Ga", 0.3369, 0.1707, 0.0011], ["Ga", 0.5137, 0.504, 0.9978], ["Ga", 0.6597, 0.8343, 0.9964], ["Ga", 0.5029, 0.0072, 0.9993], ["Ga", 0.6702, 0.3348, 0.0087], ["Ga", 0.8412, 0.6711, 0.9994], ["Ga", 0.8352, 0.1654, 0.9986], ["N", 0.1629, 0.6636, 0.0125], ["N", 0.3356, 0.0021, 0.0128], ["N", 0.1668, 0.1615, 0.0137], ["N", 0.3398, 0.4942, 0.013], ["N", 0.4952, 0.833, 0.0122], ["N", 0.5031, 0.3355, 0.0142], ["N", 0.672, 0.6741, 0.0118], ["N", 0.8337, 0.9959, 0.0104], ["N", 0.67, 0.1668, 0.0137], ["N", 0.8348, 0.5021, 0.0146], ["N", 0.0085, 0.8355, 0.013], ["N", 0.9992, 0.3299, 0.0144], ["Ga", 0.166, 0.6672, 0.053], ["Ga", 0.333, 0.9994, 0.053], ["Ga", 0.1655, 0.1647, 0.0535], ["Ga", 0.3346, 0.4991, 0.0533], ["Ga", 0.5002, 0.8333, 0.0527], ["Ga", 0.4982, 0.334, 0.0545], ["Ga", 0.6676, 0.6684, 0.0523], ["Ga", 0.8338, 0.9984, 0.0518], ["Ga", 0.6672, 0.1643, 0.0544], ["Ga", 0.8359, 0.5029, 0.0547], ["Ga", 0.002, 0.8347, 0.0527], ["Ga", 0.9995, 0.3327, 0.0538], ["N", 0.0, 0.5, 0.0666], ["N", 0.1667, 0.8333, 0.0666], ["N", 0.0, 0.0, 0.0666], ["N", 0.1667, 0.3333, 0.0666], ["N", 0.3333, 0.6667, 0.0666], ["N", 0.3333, 0.1667, 0.0666], ["N", 0.5, 0.5, 0.0666], ["N", 0.6667, 0.8333, 0.0666], ["N", 0.5, 0.0, 0.0666], ["N", 0.6667, 0.3333, 0.0666], ["N", 0.8333, 0.6667, 0.0666], ["N", 0.8333, 0.1667, 0.0666], ["Ga", 0.0, 0.5, 0.1069], ["Ga", 0.1667, 0.8333, 0.1069], ["Ga", 0.0, 0.0, 0.1069], ["Ga", 0.1667, 0.3333, 0.1069], ["Ga", 0.3333, 0.6667, 0.1069], ["Ga", 0.3333, 0.1667, 0.1069], ["Ga", 0.5, 0.5, 0.1069], ["Ga", 0.6667, 0.8333, 0.1069], ["Ga", 0.5, 0.0, 0.1069], ["Ga", 0.6667, 0.3333, 0.1069], ["Ga", 0.8333, 0.6667, 0.1069], ["Ga", 0.8333, 0.1667, 0.1069], ["N", 0.1667, 0.6667, 0.12], ["N", 0.3333, 1.0, 0.12], ["N", 0.1667, 0.1667, 0.12], ["N", 0.3333, 0.5, 0.12], ["N", 0.5, 0.8333, 0.12], ["N", 0.5, 0.3333, 0.12], ["N", 0.6667, 0.6667, 0.12], ["N", 0.8333, 1.0, 0.12], ["N", 0.6667, 0.1667, 0.12], ["N", 0.8333, 0.5, 0.12], ["N", 0.0, 0.8333, 0.12], ["N", 1.0, 0.3333, 0.12], ["Ga", 0.1667, 0.6667, 0.1603], ["Ga", 0.3333, 1.0, 0.1603], ["Ga", 0.1667, 0.1667, 0.1603], ["Ga", 0.3333, 0.5, 0.1603], ["Ga", 0.5, 0.8333, 0.1603], ["Ga", 0.5, 0.3333, 0.1603], ["Ga", 0.6667, 0.6667, 0.1603], ["Ga", 0.8333, 1.0, 0.1603], ["Ga", 0.6667, 0.1667, 0.1603], ["Ga", 0.8333, 0.5, 0.1603], ["Ga", 0.0, 0.8333, 0.1603], ["Ga", 1.0, 0.3333, 0.1603], ["N", 0.0, 0.5, 0.1735], ["N", 0.1667, 0.8333, 0.1735], ["N", 0.0, 0.0, 0.1735], ["N", 0.1667, 0.3333, 0.1735], ["N", 0.3333, 0.6667, 0.1735], ["N", 0.3333, 0.1667, 0.1735], ["N", 0.5, 0.5, 0.1735], ["N", 0.6667, 0.8333, 0.1735], ["N", 0.5, 0.0, 0.1735], ["N", 0.6667, 0.3333, 0.1735], ["N", 0.8333, 0.6667, 0.1735], ["N", 0.8333, 0.1667, 0.1735], ["Ga", 0.0, 0.5, 0.2137], ["Ga", 0.1667, 0.8333, 0.2137], ["Ga", 0.0, 0.0, 0.2137], ["Ga", 0.1667, 0.3333, 0.2137], ["Ga", 0.3333, 0.6667, 0.2137], ["Ga", 0.3333, 0.1667, 0.2137], ["Ga", 0.5, 0.5, 0.2137], ["Ga", 0.6667, 0.8333, 0.2137], ["Ga", 0.5, 0.0, 0.2137], ["Ga", 0.6667, 0.3333, 0.2137], ["Ga", 0.8333, 0.6667, 0.2137], ["Ga", 0.8333, 0.1667, 0.2137], ["N", 0.1667, 0.6667, 0.2269], ["N", 0.3333, 1.0, 0.2269], ["N", 0.1667, 0.1667, 0.2269], ["N", 0.3333, 0.5, 0.2269], ["N", 0.5, 0.8333, 0.2269], ["N", 0.5, 0.3333, 0.2269], ["N", 0.6667, 0.6667, 0.2269], ["N", 0.8333, 1.0, 0.2269], ["N", 0.6667, 0.1667, 0.2269], ["N", 0.8333, 0.5, 0.2269], ["N", 0.0, 0.8333, 0.2269], ["N", 1.0, 0.3333, 0.2269], ["H", 0.3333, 1.0, 0.2479], ["H", 0.1667, 0.1667, 0.2479], ["H", 0.3333, 0.5, 0.2479], ["H", 0.5, 0.8333, 0.2479], ["H", 0.6667, 0.6667, 0.2479], ["H", 0.6667, 0.1667, 0.2479], ["H", 0.8333, 0.5, 0.2479], ["H", 0.0, 0.8333, 0.2479], ["H", 1.0, 0.3333, 0.2479], ["Sr", 0.6205, 0.3314, 0.9309], ["Sr", 0.6645, 0.529, 0.8697], ["O", 0.4834, 0.9956, 0.6178], ["O", 0.2589, 0.7493, 0.6712], ["Sr", 0.3177, 0.5719, 0.8857], ["O", 0.6748, 0.3394, 0.6146], ["O", 0.488, 0.5988, 0.7865], ["O", 0.6721, 0.6325, 0.6672], ["Hf", 0.0065, 0.3209, 0.9429], ["Sr", 0.2373, 0.172, 0.6509], ["Sr", 0.0241, 0.6411, 0.9356], ["O", 0.6271, 0.4333, 0.8222], ["Sr", 0.1813, 0.5182, 0.6479], ["Hf", 0.4567, 0.2256, 0.8174], ["Hf", 0.3287, 0.2584, 0.7468], ["O", 0.5375, 0.9052, 0.7742], ["O", 0.7713, 0.0852, 0.6126], ["O", 0.4633, 0.3695, 0.8986], ["Sr", 0.5787, 0.7624, 0.6366], ["O", 0.4587, 0.1366, 0.8555], ["O", 0.4287, 0.3786, 0.6685], ["O", 0.5133, 0.0178, 0.9613], ["O", 0.3551, 0.2984, 0.8428], ["O", 0.2182, 0.4662, 0.8138], ["Hf", 0.6075, 0.9739, 0.7355], ["O", 0.6117, 0.8264, 0.958], ["O", 0.7742, 0.969, 0.7446], ["O", 0.9698, 0.4753, 0.7919], ["O", 0.8567, 0.4701, 0.7154], ["O", 0.3777, 0.8512, 0.7279], ["Sr", 0.3394, 0.3948, 0.9383], ["O", 0.4121, 0.619, 0.6713], ["Hf", 0.8234, 0.5948, 0.6918], ["O", 0.0313, 0.5214, 0.6111], ["O", 0.371, 0.3018, 0.7876], ["O", 0.8702, 0.7058, 0.7853], ["O", 0.3405, 0.7094, 0.6172], ["O", 0.3385, 0.0403, 0.9082], ["O", 0.6779, 0.2244, 0.8919], ["Hf", 0.4212, 0.7768, 0.694], ["O", 0.3153, 0.0239, 0.8036], ["Sr", 0.3363, 0.636, 0.7604], ["Hf", 0.2202, 0.0396, 0.9411], ["Hf", 0.6563, 0.1401, 0.8552], ["O", 0.7349, 0.7807, 0.8849], ["O", 0.8105, 0.532, 0.907], ["O", 0.2558, 0.7423, 0.8003], ["Sr", 0.0462, 0.8804, 0.8189], ["O", 0.7297, 0.019, 0.8704], ["O", 0.4268, 0.8037, 0.9083], ["Sr", 0.9646, 0.0396, 0.8844], ["Sr", 0.9286, 0.4178, 0.8818], ["O", 0.6464, 0.5149, 0.7187], ["O", 0.9, 0.3111, 0.6494], ["Hf", 0.4338, 0.9324, 0.8047], ["O", 0.986, 0.086, 0.6668], ["O", 0.9628, 0.631, 0.8328], ["O", 0.7932, 0.8765, 0.8252], ["Hf", 0.4223, 0.8189, 0.9481], ["Sr", 0.9528, 0.8263, 0.6445], ["Hf", 0.8209, 0.5307, 0.8019], ["Sr", 0.6279, 0.155, 0.6547], ["O", 0.3368, 0.4159, 0.726], ["O", 0.1237, 0.4827, 0.9166], ["O", 0.4004, 0.2587, 0.6155], ["O", 0.589, 0.1402, 0.8108], ["O", 0.1505, 0.8545, 0.6143], ["O", 0.9836, 0.0135, 0.6142], ["Sr", 0.2183, 0.9241, 0.7097], ["Sr", 0.3051, 0.8759, 0.8731], ["O", 0.1875, 0.1596, 0.912], ["O", 0.1516, 0.0126, 0.8619], ["O", 0.5241, 0.5565, 0.6134], ["O", 0.2193, 0.8554, 0.9586], ["O", 0.5512, 0.4987, 0.9611], ["O", 0.7017, 0.408, 0.6644], ["Hf", 0.6768, 0.35, 0.7345], ["O", 0.5015, 0.9013, 0.841], ["O", 0.5131, 0.7066, 0.7215], ["O", 0.0378, 0.9845, 0.9597], ["O", 0.5932, 0.9526, 0.6871], ["Hf", 0.3982, 0.4734, 0.817], ["O", 0.1723, 0.6197, 0.8606], ["Sr", 0.7108, 0.7844, 0.7783], ["O", 0.9651, 0.6211, 0.6615], ["Hf", 0.5674, 0.4356, 0.6379], ["O", 0.8311, 0.2861, 0.8392], ["O", 0.8265, 0.1679, 0.9614], ["O", 0.1635, 0.0891, 0.7349], ["Hf", 0.1184, 0.5777, 0.8209], ["O", 0.4966, 0.6163, 0.8479], ["Hf", 0.9488, 0.1666, 0.6343], ["Sr", 0.6959, 0.0497, 0.9212], ["O", 0.3575, 0.195, 0.9629], ["O", 0.3108, 0.633, 0.9638], ["Hf", 0.6526, 0.8283, 0.8531], ["O", 0.9546, 0.7999, 0.6984], ["O", 0.1416, 0.2993, 0.9652], ["O", 0.8123, 0.62, 0.6154], ["O", 0.9308, 0.2091, 0.9088], ["Hf", 0.8672, 0.471, 0.6348], ["Sr", 0.8129, 0.2302, 0.7883], ["Hf", 0.3028, 0.8715, 0.6371], ["O", 0.3184, 0.016, 0.6635], ["Hf", 0.3241, 0.1774, 0.8804], ["O", 0.9582, 0.4519, 0.9639], ["Hf", 0.4963, 0.5332, 0.6985], ["Sr", 0.9433, 0.001, 0.7128], ["O", 0.4644, 0.2227, 0.7293], ["Sr", 0.7264, 0.7011, 0.9351], ["O", 0.8733, 0.6722, 0.9636], ["O", 0.6924, 0.174, 0.7366], ["O", 0.1348, 0.3099, 0.6183], ["O", 0.7066, 0.378, 0.7732]]}, "structure_after_r2scan": {"lattice_angstrom": [[9.567, 5.524, 0.0], [-9.567, 5.524, 0.0], [0.0, 0.0, 48.606]], "sites_fractional": [["Ga", 0.0049, 0.5021, 0.5749], ["Ga", 0.1649, 0.8346, 0.5773], ["Ga", 0.0021, 0.9997, 0.5779], ["Ga", 0.1611, 0.3282, 0.5797], ["Ga", 0.3311, 0.671, 0.58], ["Ga", 0.3433, 0.1775, 0.5797], ["Ga", 0.4979, 0.5038, 0.577], ["Ga", 0.6701, 0.8379, 0.5687], ["Ga", 0.4971, 0.0039, 0.5791], ["Ga", 0.6674, 0.3347, 0.576], ["Ga", 0.8331, 0.6606, 0.579], ["Ga", 0.8209, 0.1563, 0.5766], ["N", 0.1714, 0.6721, 0.5633], ["N", 0.3325, 0.0056, 0.5648], ["N", 0.1711, 0.1683, 0.5654], ["N", 0.3271, 0.5004, 0.566], ["N", 0.5002, 0.8365, 0.5648], ["N", 0.5039, 0.3411, 0.5634], ["N", 0.6691, 0.6685, 0.564], ["N", 0.8384, 0.0019, 0.5621], ["N", 0.6617, 0.1651, 0.5637], ["N", 0.8352, 0.4994, 0.5631], ["N", 0.9958, 0.8306, 0.5646], ["N", 0.9943, 0.3256, 0.5648], ["Ga", 0.1678, 0.6682, 0.5238], ["Ga", 0.3329, 0.0015, 0.5247], ["Ga", 0.1683, 0.1675, 0.5249], ["Ga", 0.3313, 0.4998, 0.525], ["Ga", 0.4969, 0.8337, 0.5237], ["Ga", 0.4998, 0.3334, 0.5238], ["Ga", 0.6676, 0.6646, 0.5233], ["Ga", 0.8365, 0.0024, 0.5224], ["Ga", 0.6656, 0.1663, 0.5238], ["Ga", 0.8335, 0.5, 0.5236], ["Ga", 0.9993, 0.8327, 0.5245], ["Ga", 0.9997, 0.332, 0.5243], ["N", 0.0, 0.5, 0.5106], ["N", 0.1667, 0.8333, 0.5106], ["N", 0.0, 0.0, 0.5106], ["N", 0.1667, 0.3333, 0.5106], ["N", 0.3333, 0.6667, 0.5106], ["N", 0.3333, 0.1667, 0.5106], ["N", 0.5, 0.5, 0.5106], ["N", 0.6667, 0.8333, 0.5106], ["N", 0.5, 0.0, 0.5106], ["N", 0.6667, 0.3333, 0.5106], ["N", 0.8333, 0.6667, 0.5106], ["N", 0.8333, 0.1667, 0.5106], ["Ga", 0.0, 0.5, 0.4704], ["Ga", 0.1667, 0.8333, 0.4704], ["Ga", 0.0, 0.0, 0.4704], ["Ga", 0.1667, 0.3333, 0.4704], ["Ga", 0.3333, 0.6667, 0.4704], ["Ga", 0.3333, 0.1667, 0.4704], ["Ga", 0.5, 0.5, 0.4704], ["Ga", 0.6667, 0.8333, 0.4704], ["Ga", 0.5, 0.0, 0.4704], ["Ga", 0.6667, 0.3333, 0.4704], ["Ga", 0.8333, 0.6667, 0.4704], ["Ga", 0.8333, 0.1667, 0.4704], ["N", 0.1667, 0.6667, 0.4572], ["N", 0.3333, 1.0, 0.4572], ["N", 0.1667, 0.1667, 0.4572], ["N", 0.3333, 0.5, 0.4572], ["N", 0.5, 0.8333, 0.4572], ["N", 0.5, 0.3333, 0.4572], ["N", 0.6667, 0.6667, 0.4572], ["N", 0.8333, 1.0, 0.4572], ["N", 0.6667, 0.1667, 0.4572], ["N", 0.8333, 0.5, 0.4572], ["N", 0.0, 0.8333, 0.4572], ["N", 1.0, 0.3333, 0.4572], ["Ga", 0.1667, 0.6667, 0.417], ["Ga", 0.3333, 1.0, 0.417], ["Ga", 0.1667, 0.1667, 0.417], ["Ga", 0.3333, 0.5, 0.417], ["Ga", 0.5, 0.8333, 0.417], ["Ga", 0.5, 0.3333, 0.417], ["Ga", 0.6667, 0.6667, 0.417], ["Ga", 0.8333, 1.0, 0.417], ["Ga", 0.6667, 0.1667, 0.417], ["Ga", 0.8333, 0.5, 0.417], ["Ga", 0.0, 0.8333, 0.417], ["Ga", 1.0, 0.3333, 0.417], ["N", 0.0, 0.5, 0.4038], ["N", 0.1667, 0.8333, 0.4038], ["N", 0.0, 0.0, 0.4038], ["N", 0.1667, 0.3333, 0.4038], ["N", 0.3333, 0.6667, 0.4038], ["N", 0.3333, 0.1667, 0.4038], ["N", 0.5, 0.5, 0.4038], ["N", 0.6667, 0.8333, 0.4038], ["N", 0.5, 0.0, 0.4038], ["N", 0.6667, 0.3333, 0.4038], ["N", 0.8333, 0.6667, 0.4038], ["N", 0.8333, 0.1667, 0.4038], ["Ga", 0.0, 0.5, 0.3635], ["Ga", 0.1667, 0.8333, 0.3635], ["Ga", 0.0, 0.0, 0.3635], ["Ga", 0.1667, 0.3333, 0.3635], ["Ga", 0.3333, 0.6667, 0.3635], ["Ga", 0.3333, 0.1667, 0.3635], ["Ga", 0.5, 0.5, 0.3635], ["Ga", 0.6667, 0.8333, 0.3635], ["Ga", 0.5, 0.0, 0.3635], ["Ga", 0.6667, 0.3333, 0.3635], ["Ga", 0.8333, 0.6667, 0.3635], ["Ga", 0.8333, 0.1667, 0.3635], ["N", 0.1667, 0.6667, 0.3503], ["N", 0.3333, 1.0, 0.3503], ["N", 0.1667, 0.1667, 0.3503], ["N", 0.3333, 0.5, 0.3503], ["N", 0.5, 0.8333, 0.3503], ["N", 0.5, 0.3333, 0.3503], ["N", 0.6667, 0.6667, 0.3503], ["N", 0.8333, 1.0, 0.3503], ["N", 0.6667, 0.1667, 0.3503], ["N", 0.8333, 0.5, 0.3503], ["N", 0.0, 0.8333, 0.3503], ["N", 1.0, 0.3333, 0.3503], ["H", 0.3333, 1.0, 0.3294], ["H", 0.1667, 0.1667, 0.3294], ["H", 0.3333, 0.5, 0.3294], ["H", 0.5, 0.8333, 0.3294], ["H", 0.6667, 0.6667, 0.3294], ["H", 0.6667, 0.1667, 0.3294], ["H", 0.8333, 0.5, 0.3294], ["H", 0.0, 0.8333, 0.3294], ["H", 1.0, 0.3333, 0.3294], ["Ga", 0.995, 0.4921, 0.0003], ["Ga", 0.1697, 0.8321, 0.9978], ["Ga", 0.0019, 0.995, 0.9977], ["Ga", 0.1645, 0.3267, 0.0023], ["Ga", 0.326, 0.6535, 0.0018], ["Ga", 0.3347, 0.1688, 0.0012], ["Ga", 0.509, 0.5008, 0.9978], ["Ga", 0.6561, 0.8315, 0.9958], ["Ga", 0.5012, 0.005, 0.9992], ["Ga", 0.6692, 0.3343, 0.0082], ["Ga", 0.8392, 0.6703, 0.999], ["Ga", 0.8331, 0.1635, 0.9994], ["N", 0.1616, 0.6625, 0.0128], ["N", 0.3338, 0.0003, 0.0128], ["N", 0.1654, 0.1607, 0.0139], ["N", 0.3374, 0.4929, 0.0133], ["N", 0.4938, 0.8318, 0.0124], ["N", 0.5015, 0.3335, 0.0142], ["N", 0.6693, 0.6717, 0.0116], ["N", 0.8307, 0.9933, 0.0108], ["N", 0.6677, 0.1656, 0.0138], ["N", 0.8343, 0.5015, 0.0143], ["N", 0.0065, 0.8336, 0.0131], ["N", 0.9982, 0.3289, 0.0144], ["Ga", 0.1658, 0.6671, 0.053], ["Ga", 0.3328, 0.9992, 0.0529], ["Ga", 0.1654, 0.1648, 0.0535], ["Ga", 0.3343, 0.4989, 0.0533], ["Ga", 0.5001, 0.8333, 0.0527], ["Ga", 0.4981, 0.3338, 0.0544], ["Ga", 0.6673, 0.6684, 0.052], ["Ga", 0.833, 0.9977, 0.0518], ["Ga", 0.6668, 0.1643, 0.0542], ["Ga", 0.8358, 0.503, 0.0543], ["Ga", 0.0017, 0.8341, 0.0527], ["Ga", 0.9995, 0.3327, 0.0537], ["N", 0.0, 0.5, 0.0666], ["N", 0.1667, 0.8333, 0.0666], ["N", 0.0, 0.0, 0.0666], ["N", 0.1667, 0.3333, 0.0666], ["N", 0.3333, 0.6667, 0.0666], ["N", 0.3333, 0.1667, 0.0666], ["N", 0.5, 0.5, 0.0666], ["N", 0.6667, 0.8333, 0.0666], ["N", 0.5, 0.0, 0.0666], ["N", 0.6667, 0.3333, 0.0666], ["N", 0.8333, 0.6667, 0.0666], ["N", 0.8333, 0.1667, 0.0666], ["Ga", 0.0, 0.5, 0.1069], ["Ga", 0.1667, 0.8333, 0.1069], ["Ga", 0.0, 0.0, 0.1069], ["Ga", 0.1667, 0.3333, 0.1069], ["Ga", 0.3333, 0.6667, 0.1069], ["Ga", 0.3333, 0.1667, 0.1069], ["Ga", 0.5, 0.5, 0.1069], ["Ga", 0.6667, 0.8333, 0.1069], ["Ga", 0.5, 0.0, 0.1069], ["Ga", 0.6667, 0.3333, 0.1069], ["Ga", 0.8333, 0.6667, 0.1069], ["Ga", 0.8333, 0.1667, 0.1069], ["N", 0.1667, 0.6667, 0.12], ["N", 0.3333, 1.0, 0.12], ["N", 0.1667, 0.1667, 0.12], ["N", 0.3333, 0.5, 0.12], ["N", 0.5, 0.8333, 0.12], ["N", 0.5, 0.3333, 0.12], ["N", 0.6667, 0.6667, 0.12], ["N", 0.8333, 1.0, 0.12], ["N", 0.6667, 0.1667, 0.12], ["N", 0.8333, 0.5, 0.12], ["N", 0.0, 0.8333, 0.12], ["N", 1.0, 0.3333, 0.12], ["Ga", 0.1667, 0.6667, 0.1603], ["Ga", 0.3333, 1.0, 0.1603], ["Ga", 0.1667, 0.1667, 0.1603], ["Ga", 0.3333, 0.5, 0.1603], ["Ga", 0.5, 0.8333, 0.1603], ["Ga", 0.5, 0.3333, 0.1603], ["Ga", 0.6667, 0.6667, 0.1603], ["Ga", 0.8333, 1.0, 0.1603], ["Ga", 0.6667, 0.1667, 0.1603], ["Ga", 0.8333, 0.5, 0.1603], ["Ga", 0.0, 0.8333, 0.1603], ["Ga", 1.0, 0.3333, 0.1603], ["N", 0.0, 0.5, 0.1735], ["N", 0.1667, 0.8333, 0.1735], ["N", 0.0, 0.0, 0.1735], ["N", 0.1667, 0.3333, 0.1735], ["N", 0.3333, 0.6667, 0.1735], ["N", 0.3333, 0.1667, 0.1735], ["N", 0.5, 0.5, 0.1735], ["N", 0.6667, 0.8333, 0.1735], ["N", 0.5, 0.0, 0.1735], ["N", 0.6667, 0.3333, 0.1735], ["N", 0.8333, 0.6667, 0.1735], ["N", 0.8333, 0.1667, 0.1735], ["Ga", 0.0, 0.5, 0.2137], ["Ga", 0.1667, 0.8333, 0.2137], ["Ga", 0.0, 0.0, 0.2137], ["Ga", 0.1667, 0.3333, 0.2137], ["Ga", 0.3333, 0.6667, 0.2137], ["Ga", 0.3333, 0.1667, 0.2137], ["Ga", 0.5, 0.5, 0.2137], ["Ga", 0.6667, 0.8333, 0.2137], ["Ga", 0.5, 0.0, 0.2137], ["Ga", 0.6667, 0.3333, 0.2137], ["Ga", 0.8333, 0.6667, 0.2137], ["Ga", 0.8333, 0.1667, 0.2137], ["N", 0.1667, 0.6667, 0.2269], ["N", 0.3333, 1.0, 0.2269], ["N", 0.1667, 0.1667, 0.2269], ["N", 0.3333, 0.5, 0.2269], ["N", 0.5, 0.8333, 0.2269], ["N", 0.5, 0.3333, 0.2269], ["N", 0.6667, 0.6667, 0.2269], ["N", 0.8333, 1.0, 0.2269], ["N", 0.6667, 0.1667, 0.2269], ["N", 0.8333, 0.5, 0.2269], ["N", 0.0, 0.8333, 0.2269], ["N", 1.0, 0.3333, 0.2269], ["H", 0.3333, 1.0, 0.2479], ["H", 0.1667, 0.1667, 0.2479], ["H", 0.3333, 0.5, 0.2479], ["H", 0.5, 0.8333, 0.2479], ["H", 0.6667, 0.6667, 0.2479], ["H", 0.6667, 0.1667, 0.2479], ["H", 0.8333, 0.5, 0.2479], ["H", 0.0, 0.8333, 0.2479], ["H", 1.0, 0.3333, 0.2479], ["Sr", 0.5906, 0.2998, 0.9304], ["Sr", 0.6597, 0.5087, 0.8678], ["O", 0.4746, 0.0071, 0.616], ["O", 0.2326, 0.7211, 0.671], ["Sr", 0.2916, 0.5627, 0.8805], ["O", 0.6723, 0.3367, 0.614], ["O", 0.4374, 0.5717, 0.7868], ["O", 0.6527, 0.6092, 0.6696], ["Hf", 0.0014, 0.3129, 0.9432], ["Sr", 0.2182, 0.1533, 0.6507], ["Sr", 0.013, 0.6331, 0.9341], ["O", 0.6036, 0.4029, 0.8189], ["Sr", 0.1742, 0.5057, 0.6473], ["Hf", 0.4315, 0.1983, 0.8176], ["Hf", 0.304, 0.2547, 0.748], ["O", 0.4937, 0.866, 0.7763], ["O", 0.7684, 0.0784, 0.6123], ["O", 0.4538, 0.3563, 0.8981], ["Sr", 0.5759, 0.7443, 0.6391], ["O", 0.4426, 0.1203, 0.8564], ["O", 0.4135, 0.3492, 0.6694], ["O", 0.5093, 0.0137, 0.9612], ["O", 0.3364, 0.277, 0.8435], ["O", 0.1953, 0.4473, 0.8278], ["Hf", 0.5827, 0.9446, 0.7398], ["O", 0.603, 0.8192, 0.958], ["O", 0.7662, 0.9936, 0.7553], ["O", 0.956, 0.4464, 0.7921], ["O", 0.8383, 0.4467, 0.7165], ["O", 0.3552, 0.831, 0.7274], ["Sr", 0.3315, 0.4003, 0.936], ["O", 0.3922, 0.5948, 0.6755], ["Hf", 0.8091, 0.5789, 0.6941], ["O", 0.0257, 0.5167, 0.6117], ["O", 0.3392, 0.2774, 0.7892], ["O", 0.836, 0.6695, 0.7833], ["O", 0.3449, 0.7027, 0.6175], ["O", 0.3329, 0.0378, 0.9096], ["O", 0.661, 0.2001, 0.8927], ["Hf", 0.4004, 0.7631, 0.6923], ["O", 0.2878, 0.994, 0.8064], ["Sr", 0.2921, 0.623, 0.7606], ["Hf", 0.2111, 0.0362, 0.9416], ["Hf", 0.637, 0.1157, 0.8562], ["O", 0.7273, 0.7608, 0.8841], ["O", 0.7918, 0.5094, 0.9081], ["O", 0.2242, 0.7119, 0.803], ["Sr", 0.0094, 0.845, 0.8205], ["O", 0.7139, 0.9964, 0.871], ["O", 0.4064, 0.7887, 0.9085], ["Sr", 0.9529, 0.0283, 0.8844], ["Sr", 0.9073, 0.3929, 0.8838], ["O", 0.6261, 0.4857, 0.7199], ["O", 0.8993, 0.3057, 0.6485], ["Hf", 0.4052, 0.9025, 0.8079], ["O", 0.9627, 0.0718, 0.6681], ["O", 0.9141, 0.5879, 0.8318], ["O", 0.7747, 0.8524, 0.8245], ["Hf", 0.4057, 0.8131, 0.9478], ["Sr", 0.9768, 0.8239, 0.647], ["Hf", 0.7929, 0.4921, 0.7981], ["Sr", 0.6391, 0.1473, 0.6526], ["O", 0.3321, 0.4246, 0.7277], ["O", 0.1208, 0.4684, 0.9162], ["O", 0.3902, 0.2396, 0.6161], ["O", 0.565, 0.109, 0.812], ["O", 0.1591, 0.8388, 0.6148], ["O", 0.9877, 0.0071, 0.6152], ["Sr", 0.2054, 0.927, 0.7132], ["Sr", 0.2834, 0.8667, 0.8748], ["O", 0.1764, 0.1526, 0.9124], ["O", 0.1346, 0.9894, 0.8638], ["O", 0.5186, 0.5376, 0.6142], ["O", 0.2148, 0.8488, 0.9587], ["O", 0.5372, 0.4884, 0.9613], ["O", 0.689, 0.3914, 0.6643], ["Hf", 0.6515, 0.3096, 0.7314], ["O", 0.4764, 0.8699, 0.8436], ["O", 0.5628, 0.7754, 0.7193], ["O", 0.033, 0.9829, 0.9609], ["O", 0.5125, 0.9013, 0.6651], ["Hf", 0.3707, 0.4497, 0.8187], ["O", 0.1306, 0.6183, 0.8632], ["Sr", 0.6757, 0.7514, 0.7788], ["O", 0.9493, 0.607, 0.6641], ["Hf", 0.5503, 0.4066, 0.6374], ["O", 0.8132, 0.2622, 0.8408], ["O", 0.8224, 0.1641, 0.9623], ["O", 0.1346, 0.0918, 0.7354], ["Hf", 0.0835, 0.551, 0.824], ["O", 0.4896, 0.5948, 0.8476], ["Hf", 0.9433, 0.1566, 0.6343], ["Sr", 0.69, 0.0335, 0.9229], ["O", 0.3518, 0.1889, 0.963], ["O", 0.3055, 0.6292, 0.9644], ["Hf", 0.6394, 0.8063, 0.8536], ["O", 0.9338, 0.7844, 0.702], ["O", 0.1414, 0.2982, 0.9653], ["O", 0.8217, 0.6248, 0.6162], ["O", 0.9201, 0.1963, 0.9096], ["Hf", 0.8618, 0.4696, 0.6352], ["Sr", 0.8037, 0.1948, 0.7916], ["Hf", 0.315, 0.8666, 0.6392], ["O", 0.2668, 0.981, 0.6646], ["Hf", 0.3101, 0.1666, 0.8808], ["O", 0.9612, 0.4508, 0.9637], ["Hf", 0.4825, 0.5011, 0.6969], ["Sr", 0.9052, 0.981, 0.7156], ["O", 0.4307, 0.2047, 0.7315], ["Sr", 0.7092, 0.6778, 0.934], ["O", 0.8689, 0.6723, 0.963], ["O", 0.6351, 0.1236, 0.7208], ["O", 0.13, 0.3006, 0.6181], ["O", 0.6924, 0.3237, 0.77]]}, "definitions": "The barrier for holes is the channel's valence edge less the insulator's, and that for electrons is the insulator's conduction edge less the channel's. By our own rule, the glass's valence edge passes over one filled level for every 20 anions, which in oxides usually puts it 0.2 to 0.7 eV under the highest, and with nitrogen can put it further. Its conduction edge passes over up to as many empty levels that are spread over fewer than ten atoms.", "run_times": ["r²SCAN and HSE06 on the channel's crystal (4 atoms): 11 s on 16 vCPUs (Intel Xeon).", "melt, quench and vibrations of the glass with PET-MAD, 6 runs (100 atoms): 870 to 2,480 s each on 4 vCPUs (AMD EPYC, Intel Xeon).", "r²SCAN relaxation of the glass in the DFT code, 6 runs (100 atoms): 321 to 1,198 s each on 16 vCPUs (AMD EPYC, Intel Xeon).", "levels of the glass in the DFT code, once with HSE06 and twice with dielectric-dependent PBE0, 6 runs (100 atoms): 383 to 1,085 s each on 16 vCPUs (AMD EPYC, Intel Xeon).", "melt and quench of the insulator on the channel with PET-MAD, 10 runs (282 atoms): 1,141 to 1,370 s each on 16 vCPUs (AMD EPYC).", "r²SCAN relaxation of the stack in the DFT code, 10 runs (372 atoms): 499 to 1,784 s each on 16 vCPUs (Intel Xeon)."]}